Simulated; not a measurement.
{"formula": "Na2ReCl6", "space_group": "R-3", "property": "effective masses", "method": {"name": "r²SCAN+rVV10 without spin–orbit coupling or phonons, as the bare bands' conductivity masses, averaged over each edge's carriers at 300 K", "program": "The DFT code and BoltzTraP2 26.3.1"}, "notes": ["A carrier's mass is the harmonic mean over directions.", "The distance to the next band is the least at one k-point, among the states within 0.1 eV of the edge.", "The masses are averaged over magnetic domains.", "Spin–orbit coupling on its heavy atoms can change the masses markedly.", "The moments are held in their order, which a real crystal may have lost at 300 K. Another order, even of nearly the same energy, can halve or double a heavy mass.", "The remaining notes are on the crystal's structure and ground state.", "Without a U, the gap in r²SCAN+rVV10 of a compound with moments on an open d shell can be several times too narrow.", "With spin–orbit coupling a gap in r²SCAN+rVV10 is usually too narrow, so it needn't be nearer the real one than the gap without.", "The magnetic orders were compared without spin–orbit coupling, which is strong on Re, and can change which is lowest.", "r²SCAN+rVV10 can choose the wrong magnetic order, or give one to a crystal that really has none."], "caution": "Some of these results are doubtful; see the notes after them.", "values": {"electron_mass_mₑ": 6.2, "electron_masses_by_direction_mₑ": {"in the ab plane": 6.5, "along c": 5.7}, "electron_density_of_states_mass_mₑ": 7.0, "effective_density_of_conduction_states_at_300_K_per_cm3": 4.7e+20, "distance_to_the_next_conduction_band_of_its_spin_eV": 0.02, "hole_mass_mₑ": 3.2, "hole_masses_by_direction_mₑ": {"in the ab plane": 3.1, "along c": 3.5}, "hole_density_of_states_mass_mₑ": 3.5, "effective_density_of_valence_states_at_300_K_per_cm3": 1.6e+20, "distance_to_the_next_valence_band_of_its_spin_eV": 0.11}, "structure": {"cell": {"a": 6.692, "c": 16.717}, "sites": [["Na", "6c", 0, 0, 0.3121], ["Re", "3a", 0, 0, 0], ["Cl", "18f", -0.0361, 0.2695, 0.9183]], "relaxed_in": "r²SCAN+rVV10", "starting_structure": "a calculated one, made by putting other elements into a structure from the Materials Project or the Crystallography Open Database and relaxing it with the learned potential PET-OMat"}, "ground_state": {"method": "r²SCAN+rVV10", "program": "dft", "energy_above_hull_meV_per_atom": 12, "magnetic_order": "antiferromagnetic"}, "notes_on_the_results": {"notes": ["The magnetic cell is twice as large as the crystal's primitive cell. That folds the bands, so the next band can be the same one, brought from another wavevector.", "The remaining notes are on the crystal's structure and ground state.", "The crystal lies 12 meV per atom above another structure of this formula, one from Alexandria in space group P2_1/c."], "on_the_method": {"known_error": "We have no test on magnets or on bands as narrow as its electrons' and holes', whose masses depend strongly on the functional, and whose real carriers often hop as small polarons."}}, "run_times": {"this_property": ["r²SCAN+rVV10 single point with band energies, 5 runs (18 atoms, 108 k-points, spin-polarised): from 28 s (bands at 296 k-points) to 88 s (bands at 56 k-points) on 16 vCPUs, summing to 4.2 min.", "BoltzTraP2, band interpolation and Boltzmann transport (18 atoms, 12 bands, 396 irreducible k-points): 7 s on 4 vCPUs (Intel Xeon).", "Together these used 67 vCPU-minutes."]}}